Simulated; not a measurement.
{"material": "amorphous SiO₂/largely crystalline HfO₂ with an oxide layer of 50% Lu and 50% Sr", "family": "dipole layers between amorphous silica and largely crystalline hafnia", "design": {"dopant": "Sr", "codopant": "Lu", "share": 50}, "added_cations_1e14_per_cm2": {"Lu": 3.63, "Sr": 3.63}, "method": "Learned potentials made this structure. NEP89 quenched the two films, and PET-MAD relaxed them, and then, with every mass set to 25 u, melted the middle of the stack at 5000 K, held it at 3200 K for 4.5 ps, cooled it to 1400 K in 9 ps and then to 100 K, and relaxed it. r²SCAN at 500 eV (PAW, Γ point, dipole correction) then relaxed it for up to 12 steps, towards 0.12 eV/Å. Atoms tagged 0 stayed where the potentials put them, and those tagged 2 moved as one body. The undoped stacks' and crystalline oxides' values were calculated beforehand in the DFT code, with the same PAW files. A threshold shift is the vacuum step of a blank, which is the same stack with a layer of HfO₂, less this stack's.", "check_against_measurements": "This method missed its check: for six elements, differences between mean shifts were 0.32 V off, where 0.25 was allowed and predicting no change gives 0.44. That supports a large change's direction, and not its size. The other quantities are unchecked. No measured shift was compared for Lu. Measured with Sr alone, in other stacks: the most negative of five caps of unknown dose (Kirsch et al., Applied Physics Letters, 2008), whose shifts were 0.25 to 0.6 V in size (Sivasubramani et al., VLSI Symposium 2007).", "limits": "There is no silicon channel, gate metal or fixed charge, and the layer was put at the interface by hand. The potentials have no explicit long-range electrostatics. PET-MAD's energies favour large dipoles more than r²SCAN's do, so it probably exaggerates differences between layers. The slab's free faces can set its gap. The melt's height is fixed by an assumed volume for each oxide, which the added thickness mostly repeats.", "note": "This is one small glass. Its step scatters from glass to glass by 0.6 to 1.2 V, depending on the layer, so only the mean of many is a prediction. A state's shares are as the DFT code divides it among the atoms, and another division would give other shares.", "zero_of_the_shifts": "The blank only adds HfO₂ to HfO₂, which should shift nothing, yet its vacuum step lies 0.26 ± 0.05 V from that of the stack with no layer, for an unknown cause. So the zero of these shifts is unsure by about that much, and those from the blank were mostly more negative than the measured ones.", "threshold_shift_of_all_cells_V": {"mean": -0.801, "standard_error": 0.08, "cells": 128, "mean_from_the_stack_with_no_layer": -0.537}, "r2SCAN": {"vacuum_step_hafnia_less_silica_eV": -0.693, "slab_gap_eV": 4.467, "highest_filled_state_shares": {"Si": 0.02, "O": 0.92, "Hf": 0.0, "Sr": 0.0, "Lu": 0.05}, "lowest_empty_state_shares": {"Si": 0.0, "O": 0.41, "Hf": 0.57, "Sr": 0.0, "Lu": 0.01}, "threshold_shift_V": -1.14, "largest_force_left_eV_per_angstrom": 0.263, "dopants": {"Lu": {"effective_coordination_number": 5.35, "oxygen_bond_angstrom": 2.197, "share_of_its_oxygens_on_Si": 0.42, "share_of_its_oxygens_on_Hf": 0.68}, "Sr": {"effective_coordination_number": 5.79, "oxygen_bond_angstrom": 2.57, "share_of_its_oxygens_on_Si": 0.7, "share_of_its_oxygens_on_Hf": 0.4}}, "Si_O_Si_bridges": 42, "oxygens_on_one_Si": 13, "O_O_bonds": 0}, "structure_from_the_learned_potentials": {"cell_angstrom": [10.5, 10.5, 29.0], "elements": "Si O O O O Si O Si O O O O O O O O Si O O O O Si Si O Si Si Si Si O O O O O O O O O Si O O O Si Si O O O Si O Si Si Si Si O O Si O O O O O O O Si Si O O Si Si O Si O O Hf O O O Hf O O Hf O Hf Hf Hf O O O Hf Hf Hf O O O O O O O O O O O Hf O Hf Hf O O O Hf Hf O Hf O Hf O O O O O Hf Hf O O O O O Hf O O O O Hf Hf O Hf O O O O O O O Hf Hf O Sr O Sr O Lu O O O O Lu Lu O Lu Sr O Sr O", "tags": "111110011001101000000000011101110111111111001001100110110110101100000001212111111121211212121212122122221121111111212222212221112212211122221222111111111111111111", "positions_angstrom": [[4.699, 8.349, 16.692], [6.017, 3.796, 11.741], [8.751, 7.639, 12.845], [4.503, 6.729, 16.319], [4.166, 0.279, 10.346], [8.188, 0.898, 6.843], [1.486, 5.811, 5.194], [2.748, 0.657, 10.989], [9.668, 1.165, 14.221], [5.612, 6.841, 7.19], [10.018, 4.666, 8.453], [8.123, 3.219, 10.142], [9.053, 5.178, 14.015], [2.063, 1.444, 7.814], [8.828, 8.923, 10.408], [3.98, 1.221, 5.865], [5.26, 0.381, 6.436], [0.76, 6.857, 7.509], [5.217, 0.581, 8.036], [10.128, 4.132, 5.947], [8.543, 2.496, 7.169], [6.962, 6.324, 7.989], [1.515, 7.2, 6.103], [6.756, 0.891, 6.031], [4.861, 9.972, 9.144], [1.441, 6.224, 11.183], [9.398, 2.264, 10.589], [8.397, 1.037, 13.234], [9.312, 0.175, 5.868], [2.46, 2.234, 11.226], [7.992, 5.479, 11.545], [3.68, 9.711, 16.545], [3.102, 7.544, 6.316], [2.335, 7.485, 11.784], [2.22, 8.585, 14.169], [2.604, 10.26, 12.337], [6.269, 9.409, 9.769], [1.434, 3.236, 12.08], [1.661, 10.48, 9.997], [10.212, 1.552, 9.338], [6.612, 5.362, 9.365], [1.811, 8.834, 12.68], [1.259, 4.335, 5.907], [4.125, 8.691, 8.451], [1.767, 5.772, 9.675], [7.865, 5.227, 7.123], [2.407, 1.551, 6.183], [4.767, 1.856, 13.488], [8.146, 6.089, 13.024], [0.943, 5.465, 8.33], [9.067, 4.085, 7.202], [7.758, 9.151, 9.182], [7.549, 10.22, 13.637], [0.387, 9.993, 7.733], [9.651, 8.168, 11.575], [5.667, 4.017, 14.564], [1.448, 0.438, 5.487], [8.823, 1.167, 11.644], [1.741, 4.888, 12.071], [7.754, 7.709, 8.422], [10.492, 3.192, 11.334], [8.077, 10.421, 8.188], [7.136, 4.437, 10.654], [5.863, 2.982, 13.211], [0.643, 8.482, 5.55], [5.111, 9.277, 6.111], [0.287, 9.986, 6.11], [4.492, 8.036, 6.995], [2.027, 2.975, 5.45], [0.948, 0.635, 8.734], [1.867, 4.512, 7.41], [8.085, 9.978, 16.394], [8.505, 9.868, 22.268], [6.236, 4.44, 17.492], [4.624, 9.861, 23.754], [6.273, 1.12, 18.025], [10.238, 1.101, 19.732], [7.824, 6.612, 16.294], [5.568, 8.766, 15.272], [4.223, 4.596, 16.063], [3.602, 4.629, 18.099], [4.935, 8.14, 19.739], [0.67, 1.106, 23.365], [2.364, 9.834, 18.292], [7.39, 1.119, 21.985], [6.015, 8.452, 17.816], [2.966, 5.321, 14.835], [5.922, 1.114, 23.378], [7.628, 6.384, 18.276], [3.262, 6.352, 22.274], [3.531, 9.798, 20.09], [1.816, 9.854, 23.792], [6.043, 6.36, 19.563], [4.625, 6.355, 23.756], [3.57, 6.339, 20.168], [1.817, 6.351, 23.792], [8.801, 1.117, 18.333], [7.07, 6.367, 23.806], [1.82, 2.852, 23.792], [0.75, 6.342, 19.885], [4.675, 4.611, 21.79], [0.673, 8.104, 23.369], [4.671, 1.109, 21.793], [0.672, 4.604, 23.368], [2.306, 2.872, 18.241], [2.996, 2.963, 16.267], [4.628, 2.863, 23.747], [6.041, 2.953, 19.788], [7.538, 2.873, 18.348], [10.212, 8.137, 19.66], [8.73, 4.658, 18.148], [4.929, 1.144, 19.667], [0.995, 4.555, 17.863], [10.165, 4.611, 19.616], [9.918, 1.118, 21.781], [3.511, 2.965, 20.088], [9.922, 8.112, 21.785], [4.675, 8.103, 21.796], [9.875, 9.867, 23.739], [5.921, 4.614, 23.38], [8.508, 6.367, 22.274], [8.184, 2.703, 16.344], [7.393, 8.115, 21.988], [7.07, 2.865, 23.8], [7.067, 9.865, 23.797], [8.809, 9.879, 20.155], [4.878, 4.635, 19.675], [8.77, 6.315, 20.107], [2.144, 1.104, 21.977], [9.876, 6.362, 23.747], [8.767, 2.926, 20.102], [8.506, 2.868, 22.269], [3.261, 9.855, 22.275], [0.86, 9.95, 19.823], [7.541, 9.898, 18.451], [6.073, 9.875, 19.933], [9.919, 4.616, 21.784], [2.148, 8.102, 21.984], [7.392, 4.62, 21.99], [2.144, 4.603, 21.979], [0.818, 2.804, 19.72], [9.878, 2.864, 23.741], [5.923, 8.111, 23.383], [3.26, 2.855, 22.27], [1.46, 2.774, 13.589], [6.035, 0.751, 15.476], [10.424, 6.808, 11.105], [2.704, 0.966, 14.625], [3.632, 8.066, 18.211], [7.578, 8.365, 14.9], [3.449, 1.15, 18.34], [6.77, 6.46, 13.787], [0.274, 9.128, 12.227], [7.367, 2.351, 13.527], [7.545, 4.64, 15.517], [9.547, 1.034, 16.287], [8.665, 8.139, 18.345], [2.219, 6.388, 18.407], [0.82, 4.513, 15.061], [1.05, 8.214, 18.041], [4.214, 7.098, 13.829], [0.956, 1.028, 17.576]]}, "structure_after_r2SCAN": {"cell_angstrom": [10.5, 10.5, 29.0], "elements": "Si O O O O Si O Si O O O O O O O O Si O O O O Si Si O Si Si Si Si O O O O O O O O O Si O O O Si Si O O O Si O Si Si Si Si O O Si O O O O O O O Si Si O O Si Si O Si O O Hf O O O Hf O O Hf O Hf Hf Hf O O O Hf Hf Hf O O O O O O O O O O O Hf O Hf Hf O O O Hf Hf O Hf O Hf O O O O O Hf Hf O O O O O Hf O O O O Hf Hf O Hf O O O O O O O Hf Hf O Sr O Sr O Lu O O O O Lu Lu O Lu Sr O Sr O", "tags": "111110011001101000000000011101110111111111001001100110110110101100000001212111111121211212121212122122221121111111212222212221112212211122221222111111111111111111", "positions_angstrom": [[5.041, 8.701, 16.313], [6.121, 3.931, 11.609], [8.798, 7.791, 12.629], [4.633, 7.098, 15.994], [4.105, 0.245, 10.354], [8.188, 0.898, 6.843], [1.486, 5.811, 5.194], [2.718, 0.566, 11.126], [9.847, 1.056, 13.695], [5.612, 6.841, 7.19], [10.018, 4.666, 8.453], [8.191, 3.333, 9.98], [9.37, 5.394, 13.662], [2.063, 1.444, 7.814], [8.936, 8.982, 10.255], [3.98, 1.221, 5.865], [5.26, 0.381, 6.436], [0.76, 6.857, 7.509], [5.217, 0.581, 8.036], [10.128, 4.132, 5.947], [8.543, 2.496, 7.169], [6.962, 6.324, 7.989], [1.515, 7.2, 6.103], [6.756, 0.891, 6.031], [4.861, 9.972, 9.144], [1.498, 6.205, 11.102], [9.422, 2.326, 10.412], [8.484, 1.031, 12.848], [9.312, 0.175, 5.868], [2.37, 2.081, 11.648], [8.084, 5.633, 11.312], [4.029, 10.064, 16.026], [3.102, 7.544, 6.316], [2.422, 7.465, 11.61], [1.939, 8.034, 14.075], [2.72, 10.052, 12.434], [6.271, 9.405, 9.773], [1.294, 3.257, 12.251], [1.602, 10.546, 10.067], [10.274, 1.684, 9.17], [6.548, 5.395, 9.3], [1.812, 8.667, 12.644], [1.259, 4.335, 5.907], [4.125, 8.691, 8.451], [1.846, 5.704, 9.626], [7.865, 5.227, 7.123], [2.407, 1.551, 6.183], [4.968, 2.023, 13.306], [8.294, 6.219, 12.793], [0.943, 5.465, 8.33], [9.067, 4.085, 7.202], [7.758, 9.159, 9.154], [7.57, 10.289, 13.246], [0.387, 9.993, 7.733], [9.761, 8.231, 11.393], [6.121, 4.035, 14.434], [1.448, 0.438, 5.487], [8.779, 1.111, 11.239], [1.679, 4.89, 12.041], [7.754, 7.709, 8.422], [10.462, 3.139, 11.346], [8.077, 10.421, 8.188], [7.21, 4.526, 10.53], [6.109, 3.093, 13.04], [0.643, 8.482, 5.55], [5.111, 9.277, 6.111], [0.287, 9.986, 6.11], [4.492, 8.036, 6.995], [2.027, 2.975, 5.45], [0.948, 0.635, 8.734], [1.867, 4.512, 7.41], [8.489, 10.376, 15.971], [9.102, 10.305, 21.853], [6.791, 4.911, 17.237], [5.221, 10.298, 23.339], [6.804, 1.541, 17.654], [10.758, 1.512, 19.315], [8.385, 6.951, 15.946], [5.909, 8.971, 14.894], [4.674, 4.939, 15.628], [4.158, 5.012, 17.717], [5.478, 8.587, 19.33], [1.267, 1.544, 22.95], [2.827, 10.297, 17.888], [7.987, 1.556, 21.57], [6.447, 8.881, 17.356], [3.586, 5.493, 14.204], [6.518, 1.551, 22.964], [8.195, 6.747, 17.926], [3.859, 6.789, 21.859], [4.097, 10.276, 19.697], [2.412, 10.291, 23.378], [6.615, 6.826, 19.19], [5.221, 6.793, 23.341], [4.152, 6.776, 19.741], [2.414, 6.789, 23.378], [9.359, 1.496, 17.871], [7.666, 6.805, 23.392], [2.416, 3.29, 23.377], [1.322, 6.772, 19.478], [5.271, 5.049, 21.376], [1.269, 8.542, 22.955], [5.267, 1.546, 21.378], [1.268, 5.042, 22.954], [2.886, 3.316, 17.872], [3.527, 3.343, 15.912], [5.224, 3.301, 23.333], [6.615, 3.364, 19.424], [8.1, 3.24, 18.004], [10.758, 8.552, 19.238], [9.304, 5.026, 17.756], [5.463, 1.554, 19.27], [1.567, 5.022, 17.454], [10.765, 5.041, 19.194], [10.514, 1.556, 21.366], [4.091, 3.372, 19.677], [10.518, 8.55, 21.371], [5.271, 8.541, 21.381], [10.471, 10.305, 23.324], [6.518, 5.051, 22.966], [9.104, 6.805, 21.859], [8.66, 3.065, 15.966], [7.989, 8.553, 21.573], [7.667, 3.303, 23.386], [7.664, 10.303, 23.383], [9.375, 10.32, 19.733], [5.479, 5.067, 19.252], [9.36, 6.728, 19.69], [2.74, 1.542, 21.562], [10.473, 6.8, 23.332], [9.352, 3.302, 19.694], [9.102, 3.306, 21.855], [3.857, 10.292, 21.86], [1.414, 10.387, 19.425], [8.077, 10.305, 18.033], [6.644, 10.281, 19.528], [10.516, 5.053, 21.37], [2.745, 8.54, 21.569], [7.989, 5.058, 21.575], [2.741, 5.041, 21.564], [1.372, 3.205, 19.268], [10.475, 3.301, 23.326], [6.52, 8.549, 22.968], [3.857, 3.293, 21.856], [1.261, 3.103, 13.835], [6.274, 0.976, 15.233], [10.503, 6.842, 10.964], [2.946, 1.451, 14.512], [4.122, 8.583, 17.85], [7.958, 8.677, 14.662], [3.999, 1.561, 17.901], [6.954, 6.466, 13.65], [0.376, 9.155, 12.078], [7.595, 2.407, 13.186], [7.978, 4.947, 15.26], [10.007, 1.464, 15.737], [9.169, 8.548, 17.955], [2.807, 6.827, 17.988], [1.252, 5.471, 14.677], [1.555, 8.631, 17.635], [4.596, 7.459, 13.432], [1.507, 1.363, 17.048]]}, "run_times": ["melt and quench of 2 cells with the learned potential PET-MAD, 64 runs (162 atoms): 1,963 to 6,374 s each on 4 vCPUs (AMD EPYC, Intel Xeon).", "r²SCAN relaxation, 128 runs (162 atoms): 132 to 959 s each on 16 vCPUs (AMD EPYC, Intel Xeon).", "HSE06 single point, 4 runs (162 atoms): 443 to 1,154 s each on 16 vCPUs (AMD EPYC, Intel Xeon)."]}